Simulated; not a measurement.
{"material": "amorphous SiO₂/largely crystalline HfO₂ with an oxide layer of 50% Ce and 50% Te", "family": "dipole layers between amorphous silica and largely crystalline hafnia", "design": {"dopant": "Ce", "codopant": "Te", "share": 50}, "added_cations_1e14_per_cm2": {"Ce": 3.63, "Te": 3.63}, "method": "Learned potentials made this structure. NEP89 quenched the two films, and PET-MAD relaxed them, and then, with every mass set to 25 u, melted the middle of the stack at 5000 K, held it at 3200 K for 4.5 ps, cooled it to 1400 K in 9 ps and then to 100 K, and relaxed it. r²SCAN at 500 eV (PAW, Γ point, dipole correction) then relaxed it for up to 12 steps, towards 0.12 eV/Å. Atoms tagged 0 stayed where the potentials put them, and those tagged 2 moved as one body. The undoped stacks' and crystalline oxides' values were calculated beforehand in the DFT code, with the same PAW files. A threshold shift is the vacuum step of a blank, which is the same stack with a layer of HfO₂, less this stack's.", "check_against_measurements": "This method missed its check: for six elements, differences between mean shifts were 0.32 V off, where 0.25 was allowed and predicting no change gives 0.44. That supports a large change's direction, and not its size. The other quantities are unchecked. No measured shift was compared for Ce. No measured shift was compared for Te.", "limits": "There is no silicon channel, gate metal or fixed charge, and the layer was put at the interface by hand. The potentials have no explicit long-range electrostatics. PET-MAD's energies favour large dipoles more than r²SCAN's do, so it probably exaggerates differences between layers. The slab's free faces can set its gap. The melt's height is fixed by an assumed volume for each oxide, which the added thickness mostly repeats.", "note": "This is one small glass. Its step scatters from glass to glass by 0.6 to 1.2 V, depending on the layer, so only the mean of many is a prediction. A state's shares are as the DFT code divides it among the atoms, and another division would give other shares.", "zero_of_the_shifts": "The blank only adds HfO₂ to HfO₂, which should shift nothing, yet its vacuum step lies 0.26 ± 0.05 V from that of the stack with no layer, for an unknown cause. So the zero of these shifts is unsure by about that much, and those from the blank were mostly more negative than the measured ones.", "threshold_shift_of_all_cells_V": {"mean": -0.607, "standard_error": 0.07, "cells": 121, "mean_from_the_stack_with_no_layer": -0.352}, "r2SCAN": {"vacuum_step_hafnia_less_silica_eV": -0.319, "slab_gap_eV": 1.482, "highest_filled_state_shares": {"O": 0.67, "Si": 0.0, "Hf": 0.01, "Ce": 0.12, "Te": 0.2}, "lowest_empty_state_shares": {"O": 0.04, "Si": 0.0, "Hf": 0.0, "Ce": 0.96, "Te": 0.0}, "threshold_shift_V": -1.231, "largest_force_left_eV_per_angstrom": 0.422, "dopants": {"Ce": {"effective_coordination_number": 5.68, "oxygen_bond_angstrom": 2.26, "share_of_its_oxygens_on_Si": 0.14, "share_of_its_oxygens_on_Hf": 0.55}, "Te": {"effective_coordination_number": 3.42, "oxygen_bond_angstrom": 1.926, "share_of_its_oxygens_on_Si": 0.21, "share_of_its_oxygens_on_Hf": 0.36}}, "Si_O_Si_bridges": 45, "oxygens_on_one_Si": 6, "O_O_bonds": 0}, "structure_from_the_learned_potentials": {"cell_angstrom": [10.5, 10.5, 30.0], "elements": "O O Si O O O O O O O Si O O O Si Si O O Si Si O O Si Si O O Si O Si Si O Si Si Si Si Si O Si Si O Si O Si O O O O O Si O O O O O O Si O O O O O O O Si O O Si O O O O O Hf O O Hf O O O O O Hf Hf Hf O Hf O O O O Hf O O O Hf O O Hf Hf O O O O O O O Hf O O O Hf Hf Hf O O O O O O O O Hf O O O Hf Hf Hf O Hf O Hf O O Hf O O O O Hf Hf Hf O O Ce O Te O Ce Te Ce O O O O O O O O Te O O O Te O O O Ce", "tags": "010111010010110100001001011111000111000000000101000011110111110111111000211212212211112222212211112211211212211121122121221121121222211211221221111111111111111111111111", "positions_angstrom": [[8.918, 8.432, 8.444], [1.646, 8.717, 12.105], [9.775, 1.052, 7.21], [10.197, 2.527, 18.778], [8.113, 10.133, 10.181], [5.805, 0.294, 11.063], [4.837, 8.443, 8.042], [0.88, 4.282, 12.159], [6.283, 1.078, 8.658], [0.777, 1.049, 6.623], [6.807, 1.484, 14.027], [5.702, 6.305, 5.613], [0.264, 10.226, 10.503], [5.078, 6.611, 10.086], [7.134, 6.383, 6.486], [0.614, 7.491, 11.676], [3.78, 4.45, 5.358], [2.109, 9.531, 5.498], [1.842, 8.138, 6.339], [5.511, 2.351, 8.012], [8.276, 1.49, 13.292], [2.535, 3.349, 7.312], [4.111, 5.93, 6.009], [8.81, 3.332, 10.475], [6.579, 3.515, 7.789], [3.345, 10.427, 19.089], [0.468, 1.272, 9.987], [1.656, 6.457, 10.976], [5.179, 0.523, 12.525], [9.438, 9.238, 9.859], [4.159, 5.885, 7.633], [8.142, 3.76, 7.511], [2.794, 3.078, 8.881], [4.084, 5.443, 13.708], [2.106, 4.941, 11.343], [9.995, 4.914, 12.721], [8.94, 2.442, 6.911], [2.239, 0.499, 6.196], [9.228, 8.556, 6.853], [8.087, 7.658, 6.084], [5.133, 6.892, 8.476], [8.111, 5.044, 6.486], [3.501, 2.99, 6.048], [4.367, 2.756, 9.081], [4.866, 2.257, 6.538], [10.178, 2.448, 10.773], [2.849, 6.98, 5.69], [6.847, 7.824, 11.784], [3.508, 9.333, 8.371], [3.264, 0.193, 7.477], [6.653, 6.576, 8.028], [2.259, 8.384, 7.908], [5.565, 2.025, 13.048], [9.656, 4.405, 14.192], [5.372, 6.139, 12.942], [3.109, 9.23, 11.565], [0.204, 7.961, 6.396], [2.418, 4.272, 9.902], [7.597, 2.249, 10.565], [4.193, 8.128, 11.955], [3.623, 0.044, 12.442], [10.243, 6.585, 12.776], [8.663, 4.085, 9.022], [7.0, 0.806, 10.105], [3.264, 9.572, 9.968], [8.842, 4.475, 11.625], [5.414, 7.125, 11.614], [1.896, 1.802, 9.464], [4.954, 5.629, 17.309], [9.102, 10.183, 6.601], [2.8, 1.732, 5.265], [9.939, 0.973, 8.83], [10.307, 8.005, 24.308], [5.024, 2.626, 20.805], [8.62, 2.628, 20.792], [6.807, 2.757, 24.31], [1.554, 5.148, 21.075], [1.56, 4.05, 24.682], [3.307, 1.282, 22.921], [8.687, 7.874, 20.536], [10.305, 9.256, 22.724], [3.307, 2.756, 24.308], [5.052, 1.229, 19.362], [10.412, 8.989, 20.627], [1.627, 7.824, 20.916], [8.45, 6.381, 19.165], [8.557, 1.611, 24.735], [3.307, 6.533, 22.923], [6.808, 6.532, 22.922], [8.555, 9.3, 24.682], [8.557, 5.42, 23.21], [6.703, 7.562, 19.038], [10.308, 6.534, 22.919], [1.556, 1.609, 24.733], [1.612, 1.095, 19.342], [7.724, 6.14, 14.98], [5.058, 7.886, 20.88], [10.272, 3.877, 20.569], [3.307, 8.006, 24.31], [5.056, 1.61, 24.734], [1.627, 10.382, 21.053], [9.308, 9.408, 12.888], [10.306, 1.283, 22.922], [10.336, 5.374, 19.168], [8.931, 7.046, 17.326], [5.058, 6.86, 24.734], [5.062, 6.387, 19.307], [6.806, 9.255, 22.726], [10.306, 4.007, 22.728], [6.825, 2.373, 19.025], [6.797, 8.977, 20.572], [8.442, 1.094, 19.389], [6.808, 8.005, 24.309], [8.848, 0.663, 17.376], [0.376, 8.071, 18.759], [5.053, 4.051, 24.683], [8.553, 4.052, 24.684], [3.194, 5.053, 19.15], [6.807, 1.283, 22.923], [3.386, 7.612, 19.005], [8.559, 6.859, 24.735], [5.057, 0.17, 23.21], [6.189, 10.368, 13.735], [1.432, 2.618, 20.744], [3.307, 4.006, 22.725], [3.223, 3.721, 20.652], [6.844, 3.75, 20.593], [1.556, 0.17, 23.207], [5.081, 5.151, 20.991], [5.057, 5.42, 23.21], [5.056, 9.3, 24.683], [8.555, 0.171, 23.209], [6.806, 4.005, 22.727], [5.04, 10.445, 21.045], [3.37, 9.007, 20.589], [1.555, 9.3, 24.681], [3.045, 6.592, 14.39], [8.514, 5.149, 21.034], [3.307, 9.254, 22.725], [10.307, 2.756, 24.31], [1.608, 6.5, 19.351], [1.556, 5.42, 23.21], [1.556, 6.86, 24.735], [3.211, 2.427, 18.99], [3.252, 4.064, 17.041], [10.362, 0.44, 15.088], [9.986, 0.588, 13.284], [4.492, 4.447, 14.889], [7.665, 8.149, 13.789], [2.865, 7.56, 16.088], [10.025, 9.342, 16.998], [1.303, 3.474, 16.656], [9.941, 7.931, 10.661], [6.914, 2.25, 15.394], [1.103, 0.858, 17.302], [4.964, 2.802, 17.203], [6.879, 5.028, 18.994], [6.708, 10.382, 19.121], [8.705, 4.384, 16.845], [9.424, 5.791, 15.79], [1.273, 8.464, 15.768], [10.278, 10.474, 19.311], [8.471, 10.365, 21.079], [10.296, 2.207, 16.803], [2.023, 6.185, 17.064], [8.443, 8.893, 15.423], [3.328, 4.846, 12.386], [6.455, 4.103, 16.52]]}, "structure_after_r2SCAN": {"cell_angstrom": [10.5, 10.5, 30.0], "elements": "O O Si O O O O O O O Si O O O Si Si O O Si Si O O Si Si O O Si O Si Si O Si Si Si Si Si O Si Si O Si O Si O O O O O Si O O O O O O Si O O O O O O O Si O O Si O O O O O Hf O O Hf O O O O O Hf Hf Hf O Hf O O O O Hf O O O Hf O O Hf Hf O O O O O O O Hf O O O Hf Hf Hf O O O O O O O O Hf O O O Hf Hf Hf O Hf O Hf O O Hf O O O O Hf Hf Hf O O Ce O Te O Ce Te Ce O O O O O O O O Te O O O Te O O O Ce", "tags": "010111010010110100001001011111000111000000000101000011110111110111111000211212212211112222212211112211211212211121122121221121121222211211221221111111111111111111111111", "positions_angstrom": [[8.918, 8.432, 8.444], [1.649, 8.728, 12.1], [9.775, 1.052, 7.21], [10.218, 2.568, 18.566], [8.121, 10.13, 10.177], [5.801, 0.279, 11.042], [4.837, 8.443, 8.042], [0.892, 4.285, 12.092], [6.283, 1.078, 8.658], [0.777, 1.049, 6.623], [6.807, 1.431, 13.969], [5.702, 6.305, 5.613], [0.268, 10.222, 10.489], [5.032, 6.612, 10.078], [7.134, 6.383, 6.486], [0.642, 7.487, 11.661], [3.78, 4.45, 5.358], [2.109, 9.531, 5.498], [1.842, 8.138, 6.339], [5.511, 2.351, 8.012], [8.257, 1.37, 13.214], [2.535, 3.349, 7.312], [4.111, 5.93, 6.009], [8.805, 3.331, 10.47], [6.579, 3.515, 7.789], [3.334, 10.519, 18.852], [0.472, 1.274, 9.98], [1.714, 6.48, 10.966], [5.147, 0.542, 12.485], [9.44, 9.222, 9.864], [4.159, 5.885, 7.633], [8.142, 3.76, 7.511], [2.794, 3.078, 8.881], [4.098, 5.349, 13.64], [2.126, 4.945, 11.294], [10.014, 4.909, 12.676], [8.94, 2.442, 6.911], [2.239, 0.499, 6.196], [9.228, 8.556, 6.853], [8.087, 7.658, 6.084], [5.133, 6.892, 8.476], [8.111, 5.044, 6.486], [3.501, 2.99, 6.048], [4.367, 2.756, 9.081], [4.866, 2.257, 6.538], [10.176, 2.452, 10.754], [2.849, 6.98, 5.69], [6.829, 7.83, 11.716], [3.508, 9.333, 8.371], [3.264, 0.193, 7.477], [6.653, 6.576, 8.028], [2.259, 8.384, 7.908], [5.592, 2.031, 12.993], [9.692, 4.363, 14.136], [5.364, 6.127, 12.911], [3.108, 9.239, 11.556], [0.204, 7.961, 6.396], [2.39, 4.303, 9.834], [7.595, 2.246, 10.558], [4.205, 8.157, 11.974], [3.588, 0.088, 12.395], [10.29, 6.566, 12.748], [8.663, 4.085, 9.022], [7.004, 0.802, 10.102], [3.259, 9.569, 9.96], [8.839, 4.485, 11.602], [5.398, 7.126, 11.598], [1.905, 1.799, 9.468], [4.965, 5.483, 17.161], [9.102, 10.183, 6.601], [2.8, 1.732, 5.265], [9.939, 0.973, 8.83], [10.286, 8.015, 24.081], [5.016, 2.655, 20.442], [8.594, 2.656, 20.582], [6.785, 2.767, 24.084], [1.532, 5.161, 20.849], [1.538, 4.06, 24.455], [3.285, 1.292, 22.694], [8.676, 7.931, 20.31], [10.284, 9.266, 22.498], [3.286, 2.766, 24.081], [5.017, 1.327, 18.952], [10.41, 9.008, 20.417], [1.625, 7.847, 20.698], [8.432, 6.44, 18.983], [8.536, 1.621, 24.508], [3.285, 6.542, 22.696], [6.787, 6.542, 22.695], [8.534, 9.31, 24.456], [8.536, 5.429, 22.983], [6.676, 7.62, 18.823], [10.286, 6.544, 22.692], [1.534, 1.619, 24.506], [1.568, 1.146, 19.15], [7.901, 6.255, 14.739], [5.022, 7.894, 20.661], [10.256, 3.905, 20.356], [3.286, 8.016, 24.083], [5.035, 1.62, 24.507], [1.614, 10.398, 20.819], [9.331, 9.334, 12.82], [10.285, 1.293, 22.695], [10.32, 5.425, 18.967], [8.93, 7.084, 17.12], [5.036, 6.87, 24.508], [5.04, 6.415, 19.12], [6.785, 9.265, 22.499], [10.285, 4.017, 22.501], [6.906, 2.513, 18.685], [6.733, 9.057, 20.344], [8.436, 1.138, 19.182], [6.787, 8.014, 24.082], [8.86, 0.747, 17.174], [0.379, 8.113, 18.542], [5.031, 4.06, 24.456], [8.532, 4.062, 24.458], [3.189, 5.109, 18.965], [6.786, 1.292, 22.696], [3.38, 7.674, 18.741], [8.538, 6.869, 24.508], [5.035, 0.179, 22.983], [6.117, 10.354, 13.702], [1.388, 2.628, 20.591], [3.285, 4.016, 22.498], [3.181, 3.746, 20.435], [6.834, 3.786, 20.389], [1.534, 0.18, 22.98], [5.073, 5.165, 20.787], [5.035, 5.43, 22.983], [5.035, 9.31, 24.456], [8.534, 0.181, 22.982], [6.785, 4.015, 22.5], [5.027, 10.445, 20.798], [3.374, 9.069, 20.354], [1.534, 9.31, 24.454], [3.029, 6.466, 14.32], [8.496, 5.183, 20.812], [3.286, 9.264, 22.498], [10.286, 2.766, 24.084], [1.599, 6.525, 19.15], [1.535, 5.43, 22.983], [1.534, 6.869, 24.508], [3.054, 2.532, 18.753], [3.214, 4.056, 16.832], [10.414, 0.421, 14.935], [9.987, 0.526, 13.157], [4.494, 4.32, 14.791], [7.614, 8.192, 13.733], [2.873, 7.533, 15.948], [10.04, 9.371, 16.81], [1.286, 3.509, 16.398], [9.979, 7.907, 10.622], [6.95, 2.136, 15.359], [1.1, 0.904, 17.1], [4.889, 2.518, 17.145], [6.862, 5.092, 18.824], [6.679, 10.494, 18.88], [8.694, 4.422, 16.718], [9.484, 5.794, 15.68], [1.312, 8.458, 15.618], [10.242, 10.502, 19.103], [8.424, 10.4, 20.85], [10.288, 2.228, 16.598], [2.003, 6.188, 16.917], [8.39, 9.045, 15.338], [3.37, 4.77, 12.293], [6.51, 3.821, 16.714]]}, "run_times": ["melt and quench of 2 cells with the learned potential PET-MAD, 64 runs (168 atoms): 3,313 to 7,117 s each on 4 vCPUs (AMD EPYC).", "r²SCAN relaxation, 127 runs (168 atoms): 425 to 18,325 s each on 16 vCPUs (AMD EPYC, Intel Xeon).", "HSE06 single point, 4 runs (168 atoms): 764 to 3,109 s each on 16 vCPUs (AMD EPYC, Intel Xeon)."]}